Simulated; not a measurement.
{"formula": "RbAlSi3O8", "space_group": "P-1", "property": "refractive index and optical absorption", "method": {"name": "r²SCAN by independent particles, moved to HSE06's gap, without excitons, local fields, phonons or spin–orbit coupling", "program": "dft", "known_error": "In our tests on 54 crystals with direct gaps over 1.2 eV, it missed the refractive index measured below the gap by 3% on average, while Abbe numbers were about a quarter too high, and absorption near the edge was often only half the measured."}, "notes": ["The onsets share the error of HSE06's gap. In our tests on 19 crystals other than halides to which it gave over 6 eV, HSE06 missed the measured gap, mostly an edge of absorption, by 0.65 eV on average, and was usually too narrow.", "The remaining notes are on the crystal's structure and ground state.", "The gap in r²SCAN is typically 20 to 30% too narrow, by our tests."], "values": {"refractive_index_at_long_wavelengths": 1.51, "electronic_permittivity": 2.29, "refractive_index_at_589_nm": 1.52, "birefringence_at_long_wavelengths": 0.005, "birefringence_at_589_nm": 0.005, "abbe_number": 85, "onset_of_direct_absorption_at_1_per_μm_eV": 7.76, "onset_above_band_gap_eV": 0.96, "onset_of_direct_absorption_at_10_per_μm_eV": 8.82, "direct_absorption_at_589_nm_per_μm": 0, "efficiency_of_an_ideal_solar_cell_0.5_μm_thick_by_direct_absorption_percent": 0.0}, "measured": ["Measured on RbAlSi3O8 (monoclinic, probably sanidine structure, C2/m): refractive index 1.524 (at 589 nm, least principal value).", "Measured on RbAlSi3O8 (phase not stated): refractive index 1.529 (at 589 nm, greatest principal value).", "Measured on RbAlSi3O8 (phase not stated): refractive index 1.524 (at 589 nm, least principal value)."], "structure": {"cell": {"a": 7.274, "b": 7.732, "c": 7.993, "alpha": 111.41, "beta": 104.64, "gamma": 104.21}, "sites": [["Rb", "2i", 0.1417, 0.2958, 0.2873], ["Al", "2i", 0.2167, 0.8179, 0.2028], ["Si", "2i", 0.2323, 0.1976, 0.8262], ["Si", "2i", 0.3395, 0.6, 0.8445], ["Si", "2i", 0.35, 0.8351, 0.6036], ["O", "2i", 0.0177, 0.1509, 0.8514], ["O", "2i", 0.2192, 0.6628, 0.9826], ["O", "2i", 0.2385, 0.9898, 0.683], ["O", "2i", 0.2551, 0.7239, 0.3708], ["O", "2i", 0.2735, 0.3567, 0.7376], ["O", "2i", 0.2805, 0.6568, 0.6667], ["O", "2i", 0.406, 0.056, 0.3016], ["O", "2i", 0.4126, 0.2953, 0.0411]], "relaxed_in": "r²SCAN", "starting_structure": "a calculated one from the Materials Project"}, "ground_state": {"method": "r²SCAN", "program": "dft", "energy_above_hull_meV_per_atom": 0, "magnetic_order": "none"}, "notes_on_the_results": {"notes": ["Every transition is moved up by 1.14 eV, which makes the least direct gap 6.88 eV, as in HSE06. The band gap in HSE06 is 6.80 eV, and without phonons nothing is absorbed between the two.", "The transition across r²SCAN's least direct gap, at Γ, is forbidden or nearly so: its Kane energy 2|p|²/m is under 0.01 eV. The first transition at that point whose mean Kane energy is 1 eV or more lies 1.24 eV higher.", "Direct absorption that is under 1 per μm, but can still matter in a thick piece, begins at the least direct gap of 6.88 eV.", "Some polarisation reaches 1 per μm at 7.53 eV, and at 8.05 eV all of them do, a spread of 0.52 eV. The first polarisation lies at 4° from b and the last at 11° from a, 81° apart.", "Up to 14 eV, the mean ε₂, smoothed by 0.1 eV, has a peak of 2.4 at 11.6 eV."]}, "run_times": {"this_property": ["HSE06 single point with band energies (26 atoms, 18 k-points, bands at 7 k-points): 14 s on 16 vCPUs (AMD EPYC 9R45).", "r²SCAN single point with independent-particle optics (26 atoms, 48 k-points, 157 bands, k·p interpolation between the k-points): 16 s on 16 vCPUs (AMD EPYC).", "r²SCAN single point with independent-particle optics (26 atoms, 48 k-points, 1 k-point for the optics, 55 empty bands): 15 s on 16 vCPUs (Intel Xeon).", "Together these used 12 vCPU-minutes."]}}